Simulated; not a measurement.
{"formula": "Ca2Y2Zn3", "space_group": "R-3m", "property": "plasma frequency and Fermi velocity", "method": {"name": "r²SCAN", "program": "The DFT code and BoltzTraP2 26.3.1", "known_error": "In our tests on 28 metals, its plasma frequencies missed the measured ones by 13% in the median and were mostly too high, most of all in the magnets Fe and FeSn, at 1.7 and 2.6 times the measured."}, "notes": ["BoltzTraP2 interpolated the bands from 6228 irreducible k-points. The sums over the Fermi surface are at 300 K, without spin–orbit coupling. The plasma frequency is Drude's, unscreened. All electrons are taken to have one mean free path λ, which isn't calculated. Correlations that make electrons heavier are left out."], "structure": {"cell": {"a": 5.008, "c": 25.267}, "sites": [["Ca", "6c", 0, 0, 0.1268], ["Y", "6c", 0, 0, 0.3763], ["Zn", "3a", 0, 0, 0], ["Zn", "6c", 0, 0, 0.2574]], "relaxed_in": "r²SCAN", "starting_structure": "a calculated one from the Alexandria database"}, "values": {"plasma_frequency_eV": 2.06, "rms_fermi_velocity_1e5_m_per_s": 3.23, "resistivity_times_mean_free_path_1e-16_ohm_m2": 41.5, "lowest_plasma_frequency_eV": 1.88, "highest_plasma_frequency_eV": 2.15, "resistivity_times_mean_free_path_along_best_axis_1e-16_ohm_m2": 37.2, "resistivity_times_mean_free_path_along_worst_axis_1e-16_ohm_m2": 53.9}, "ground_state": {"method": "r²SCAN", "program": "dft", "energy_above_hull_meV_per_atom": 76, "magnetic_order": "none"}, "notes_on_the_results": {"notes": ["The plasma frequency is 2.15 eV in the ab plane and 1.88 along c, with a root mean square of 2.06. On their own k-mesh, these sums have 0.41 states per eV and atom at the Fermi level.", "The resistivity times λ is 37.2 × 10⁻¹⁶ Ω m² in the ab plane and 53.9 along c, with a harmonic mean of 41.5."]}, "run_times": {"this_property": ["r²SCAN single point with band energies, 2 runs (7 atoms, 256 k-points): 13 s (bands at 58 k-points) and 16 s (bands at 132 k-points) on 4 vCPUs.", "r²SCAN single point with band energies, 10 runs (7 atoms, 256 k-points): from 8 s (bands at 290 k-points) to 39 s (bands at 3,114 k-points) on 16 vCPUs, summing to 3.0 min.", "BoltzTraP2, band interpolation and Boltzmann transport, 5 runs (7 atoms, 5 bands): from 3 s (290 irreducible k-points) to 23 s (2,128 irreducible k-points) on 4 vCPUs, summing to 38 s.", "BoltzTraP2, band interpolation and Boltzmann transport (7 atoms, 5 bands, 6,228 irreducible k-points): 2.2 min on 32 vCPUs (AMD EPYC).", "Together these used 2.0 vCPU-hours."]}}